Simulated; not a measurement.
{"formula": "Sc3Ni7P4", "space_group": "C2/m", "property": "relaxed structure and formation energy", "method": {"name": "r²SCAN", "program": "dft", "known_error": "On magnetic metals in our tests, it missed measured formation enthalpies by 0.08 eV per atom and volumes by 2% on average. Its competing phases and elements may have used any of our builds. Put on one zero, their energies agreed within 0.13 meV per atom in nine of ten, but about one magnetic run in fifty ended in another state."}, "notes": ["A learned potential took the relaxation's first steps, and DFT finished it. No distortion of lower symmetry was looked for, except any that an order of spins or orbitals brings, so the crystal may be unstable against one.", "The hull is built from a list of measured and predicted phases of these elements, in the same method. Most of those were relaxed by a learned potential and then loosely by DFT, which in a few left the potential's cell as it was.", "In our tests the cohesive energies of 22 transition metals missed by 0.4 eV per atom on average, and a compound carries its elements' errors in proportion.", "The states at the Fermi level are averaged over about 0.1 eV.", "A label such as Sc1 counts that element's sites, in the structure's order.", "The formation energy is relative to hcp Sc (ferromagnetic in r²SCAN, unlike the real metal; the moments lower that metal by about 40 meV per Sc atom), ferromagnetic fcc Ni and black P (measured enthalpies usually start from red P or else from white P, which lies higher).", "Our list of phases has no other structure of this formula, so none was compared."], "caution": "Some of these results are doubtful; see the notes after them.", "structure": {"cell": {"a": 13.897, "b": 3.653, "c": 8.552, "beta": 125.43}, "sites": [["Sc", "2a", 0, 0, 0], ["Sc", "4i", 0.3216, 0, 0.3248], ["Ni", "2c", 0, 0, 0.5], ["Ni", "4i", 0.1671, 0, 0.425], ["Ni", "4i", 0.3094, 0, 0.9756], ["Ni", "4i", 0.4897, 0, 0.7109], ["P", "4i", 0.1089, 0, 0.8235], ["P", "4i", 0.3384, 0, 0.7375]], "relaxed_in": "r²SCAN", "before_relaxation": {"source": "a calculated one from the Alexandria database", "space_group": "C2/m", "cell": {"a": 14.005, "b": 3.677, "c": 8.605, "beta": 125.44}, "sites": [["Sc", "2a", 0, 0, 0], ["Sc", "4i", 0.3211, 0, 0.3239], ["Ni", "2c", 0, 0, 0.5], ["Ni", "4i", 0.1664, 0, 0.4243], ["Ni", "4i", 0.3093, 0, 0.9749], ["Ni", "4i", 0.4899, 0, 0.7118], ["P", "4i", 0.1089, 0, 0.8238], ["P", "4i", 0.3383, 0, 0.7376]]}}, "values": {"formation_energy_eV_per_atom": -0.986, "energy_above_hull_meV_per_atom": 0, "cohesive_energy_eV_per_atom": 5.14, "band_gap_eV": 0.0, "states_at_fermi_level_per_eV_per_atom": 0.54, "unenhanced_sommerfeld_coefficient_mJ_per_K2_per_mol_of_atoms": 1.27, "density_g_per_cm3": 6.29, "volume_Å3_per_atom": 12.63, "magnetic_order": "antiferromagnetic", "kind_of_order_is_decided_in_this_method": true, "net_moment_μB_per_formula_unit": 0.0, "dimensions_of_bonding": 3, "is_polar": false, "nearest_neighbours_Å": {"Ni–P": 2.24, "Sc–P": 2.68}, "neighbours": {"Sc1": "6 P (2 at 2.69 and 4 at 2.75 Å), 10 Ni (2 at 2.97, 4 at 3.01 and 4 at 3.12 Å) and 4 Sc at 3.65 Å [ScP₆ octahedron, angles 83 to 97°]", "Sc2": "4 P (2 at 2.68 and 2 at 2.70 Å), 10 Ni at 2.72 to 2.89 Å and 3 Sc at 3.65 Å [1 more P at 3.40 Å]", "Ni1": "2 P at 2.26 Å (180° apart), 6 Ni (4 at 2.63 and 2 at 2.74 Å) and 4 Sc at 2.72 Å", "Ni2": "3 P (2 at 2.27 and 1 at 2.33 Å), 5 Ni (2 at 2.55, 2 at 2.62 and 1 at 2.74 Å) and 4 Sc (1 at 2.74, 2 at 2.75 and 1 at 2.97 Å) [1 more P at 3.13 Å]", "Ni3": "4 P (2 at 2.29 and 2 at 2.31 Å), 3 Ni (1 at 2.51 and 2 at 2.65 Å) and 5 Sc (2 at 2.80, 1 at 2.89 and 2 at 3.12 Å) [NiP₄ tetrahedron, angles 105 to 113°]", "Ni4": "3 P (1 at 2.24 and 2 at 2.27 Å), 5 Ni (1 at 2.51, 2 at 2.55 and 2 at 2.63 Å) and 4 Sc (1 at 2.72, 1 at 2.81 and 2 at 3.01 Å)", "P1": "6 Ni at 2.26 to 2.31 Å and 3 Sc (1 at 2.69 and 2 at 2.70 Å)", "P2": "5 Ni at 2.24 to 2.33 Å and 4 Sc (2 at 2.68 and 2 at 2.75 Å)"}, "lowest_mixture_of_other_formulas": [{"formula": "ScNi4P2", "space_group": "P4_2/mnm", "share_of_atoms": 0.5, "formation_energy_eV_per_atom": -0.86, "structure_is_by_analogy": true}, {"formula": "ScNiP", "space_group": "Pnma", "share_of_atoms": 0.429, "formation_energy_eV_per_atom": -1.281, "structure_is_from": "the Materials Project"}, {"formula": "Ni", "share_of_atoms": 0.071}], "energy_above_that_mixture_meV_per_atom": -8}, "notes_on_the_results": {"notes": ["Through its 6 P, Sc1 shares edges with 4 Sc and 10 Ni, and corners with 8 Sc (Sc–P–Sc 137 to 144°) and 12 Ni. Through its 4 P, Sc2 shares edges with 3 Sc and 5 Ni, and corners with 4 Sc (Sc–P–Sc 137 to 144°) and 12 Ni. Through its 2 to 4 P, each Ni shares edges with 0 to 5 Sc and 0 to 3 Ni, and corners with 3 to 8 Sc and 8 to 13 Ni (Ni–P–Ni 69 to 151°).", "The relaxed crystal is itself among the listed phases, one from Alexandria.", "DFT often gives a metal weak moments that the real one lacks, so this one's may not be real."]}, "run_times": {"relaxation_and_ground_state": ["The learned potential PET-OMat, first guess at the structure, which DFT may not use (14 atoms): 9 s on 4 vCPUs (Intel Xeon).", "r²SCAN single point, 14 runs: from 10 s (14 atoms, 200 k-points, light settings) to 11 min (28 atoms, 96 k-points, spin-polarised, light settings) on 4 vCPUs, summing to 40 min.", "r²SCAN single point, 4 runs (28 atoms, spin-polarised): from 62 s to 1.7 min (both of those: 96 k-points, light settings) on 16 vCPUs (AMD EPYC), summing to 5.2 min.", "r²SCAN relaxation (14 atoms, 240 k-points, spin-polarised, 5 steps): 1.8 min on 4 vCPUs (Intel Xeon 6975P-C).", "r²SCAN relaxation (28 atoms, 324 k-points, spin-polarised, 4 steps): 2.5 min on 16 vCPUs (AMD EPYC).", "r²SCAN single point (28 atoms, 100 k-points, spin-polarised, light settings): 20 min on 4 vCPUs (Intel Xeon Platinum 8175M).", "r²SCAN single point with band energies (28 atoms, 324 k-points, bands at 204 k-points, spin-polarised): 7 s on one H100 GPU.", "Together these used 6.2 vCPU-hours and 7 s of an H100."]}}